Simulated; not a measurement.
{"material": "amorphous Hf₆₄Si₂₄Ta₁₂ oxide", "family": "amorphous high-κ oxides", "design": {"base": "Hf", "second": "Ta", "second_percent": 12, "third": "Si", "third_percent": 24, "fourth": null, "fourth_percent": 0, "nitrogen": 0}, "nominal_atomic_percent": {"Hf": 20.92, "O": 67.32, "Si": 7.84, "Ta": 3.92}, "method": "The learned potential PET-MAD-S 1.6 cooled 6 melts of about 100 atoms (starting temperature 4100 to 4400 K) at 91 to 96 K/ps, with its pressure corrected to DFT's, to 45% of their starting temperature, and then to 300 K in a few ps. r²SCAN+rVV10 then relaxed each glass's atoms and volume at 0 K. Springs kept the hot anions from pairing. So fast a quench leaves more disorder than a real glass has, and the composition may really crystallise or unmix. VASP then calculated the cells in r²SCAN+rVV10 at one k-point, without spin. A cell counts as relaxed if no force is over 0.15 eV/Å. A learned potential proposes how the ions follow a strain or a field, and directions in which it slides are pinned. That can leave one cell's modulus a fifth too high. The moduli are Voigt's averages, an upper bound. Neighbours are counted within 1.32 times the cation's usual distance to its three nearest anions, and their means are over the cations. The mean bond length averages each kind of bond's median. The formation energy is from the elements' crystals and molecules, whose runs had their own cutoff and k-meshes, with no correction. The electrons' responses are plain r²SCAN's. The spectrum is of independent electrons on a finer mesh, with the empty bands raised by HSE06's shift. Tauc's line is fitted where α is 30,000 to 200,000 per cm, and no gap is given where it ends well below the cells' lowest transitions. The index is at 633 nm, from ε∞ in a finite field, with that spectrum's dispersion.", "check_against_measurements": {"summary": "Against measurements on dense films and bulk glasses of oxides and oxynitrides, this method's mean error, and its root-mean-square error in a change, were: density 1% low and 5% (45 cases); Young's modulus 18% low and 21% (29 cases); index 1% high and 3% (34 cases); dielectric constant κ 3% low and 37% (76 cases); Tauc gap 13% low and 23% (31 cases, and 1 with no value). Over amorphous materials of all sorts, they were 1% high and 2% for 50 bond lengths, and 1% high and 13% for 53 coordination numbers. No formation energy or thermal conductivity was compared.", "properties": {"density": {"bar": "met", "least_change_taken_as_resolved": "12%"}, "Young's modulus": {"bar": "missed, with an error in a change of 21% (23% among films), against a bar of 11% and 64% for predicting no change", "least_change_taken_as_resolved": "26%"}, "refractive index": {"bar": "missed, with an error in a change of 4.1% among films, against a bar of 3.5% and 19% for predicting no change", "least_change_taken_as_resolved": "7%"}, "dielectric constant κ": {"bar": "missed, with an error in a change of 37% (45% among films), against a bar of 15% and 90% for predicting no change", "least_change_taken_as_resolved": "57%"}, "Tauc gap": {"bar": "missed, with an error in a change of 23%, against a bar of 9% and 39% for predicting no change", "least_change_taken_as_resolved": "26%"}, "mean bond length": {"bar": "missed, with an error in a change of 2.7% among films, against a bar of 2% and 22% for predicting no change", "least_change_taken_as_resolved": "4%"}, "mean coordination number": {"bar": "missed, with an error in a change of 13% (15% among films), against a bar of 10% and 69% for predicting no change", "least_change_taken_as_resolved": "17%"}}}, "density_g_per_cm3": {"mean": 7.529, "standard_error": 0.088, "cells": 6}, "youngs_modulus_gpa": {"mean": 121.312, "standard_error": 6.529, "cells": 5}, "refractive_index": {"mean": 1.954, "standard_error": 0.014, "cells": 4}, "static_dielectric_constant": {"mean": 13.778, "standard_error": 0.41, "cells": 4}, "tauc_gap_ev": {"mean": 5.273, "standard_error": 0.073, "cells": 4}, "mean_coordination": {"mean": 5.69, "standard_error": 0.035, "cells": 6}, "mean_bond_length_angstrom": {"mean": 2.01, "standard_error": 0.005, "cells": 6}, "formation_energy_ev_per_atom": {"mean": -3.431, "standard_error": 0.006, "cells": 6}, "reuss_lower_bound_on_youngs_modulus_gpa": 115.761, "neighbours": {"Hf": {"O": {"number": 6.31, "median_distance_angstrom": 2.104}}, "O": {"Hf": {"number": 1.958, "median_distance_angstrom": 2.104}, "Si": {"number": 0.463, "median_distance_angstrom": 1.628}, "Ta": {"number": 0.34, "median_distance_angstrom": 1.983}}, "Si": {"O": {"number": 4.0, "median_distance_angstrom": 1.628}}, "Ta": {"O": {"number": 5.75, "median_distance_angstrom": 1.983}}}, "spectrum": {"note": "Near and below the gap it includes the defect states that so fast a quench leaves.", "photon_energy_ev": [4.3, 4.8, 5.3, 5.8, 6.3, 6.8, 7.3, 7.8, 8.3], "epsilon_2": [0.0, 0.0, 0.02, 0.302, 1.032, 2.054, 3.053, 3.785, 4.185]}, "notes_on_the_results": {"remarks": ["Cell 6 gave no elastic constants. They came out unstable, which this method's noise can cause.", "HSE06's highest filled and lowest empty levels at Γ, which may be a defect's, lie 4.99, 5.23, 5.41, 5.40 eV apart in the cells. It puts the six levels on each side of the gap 1.12 eV further apart, on average, than r²SCAN does.", "Tauc's line is fitted to the cells' mean r²SCAN spectrum of independent electrons, raised by that much, where α is 30,000 to 200,000 cm⁻¹. α first reaches 10,000 cm⁻¹ at 5.55 eV and 100,000 cm⁻¹ at 6.15 eV.", "The cells' own indices are 1.974, 1.920, 1.939, 1.981, and those cells' mean density is 7.472 g/cm³."]}, "run_times": ["melt and quench on the learned potential PET-MAD-S 1.6 (with VASP's single points, to correct its pressure), 6 runs (98 to 101 atoms): 4,607 to 9,638 s each on 4 vCPUs (AMD EPYC, Intel Xeon).", "r²SCAN+rVV10 relaxation in VASP, 6 runs (98 to 101 atoms): 383 to 902 s each on 16 vCPUs (AMD EPYC).", "r²SCAN response to a field in VASP, 4 runs (101 atoms): 1,234 to 3,467 s each on 16 vCPUs (AMD EPYC).", "r²SCAN+rVV10 force constants in VASP, 4 runs (101 atoms): 511 to 986 s each on 16 vCPUs (AMD EPYC, Intel Xeon).", "r²SCAN+rVV10 elastic constants in VASP, 5 runs (101 atoms): 902 to 1,671 s each on 16 vCPUs (AMD EPYC).", "HSE06 levels in VASP, 4 runs (101 atoms): 124 to 239 s each on 16 vCPUs (AMD EPYC, Intel Xeon).", "r²SCAN optical spectrum in VASP, 4 runs (101 atoms): 418 to 1,543 s each on 16 vCPUs (AMD EPYC, Intel Xeon).", "r²SCAN+rVV10 elastic constants in VASP, with no result: 1,369 s on 16 vCPUs (AMD EPYC)."]}